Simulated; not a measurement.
{"defect": "interstitial H", "place": "0.7 Å into the amorphous SiO₂ from interface 2, the first interface of SiO₂ with ZrO₂", "stack": "ZrO₂/SiO₂ on Si(001)", "series": ["interstitial H in a stack of ZrO₂/SiO₂ on Si(001), by its depth at interface 2, the first interface of SiO₂ with ZrO₂"], "model": "The clean cell has 289 atoms and is 10.9 × 10.9 Å in the plane. It repeats 16 Å of Si, 6 Å of amorphous SiO₂, 10 Å of amorphous ZrO₂ and 6 Å of amorphous SiO₂, with no vacuum. The cell is a periodic stack of 16 Å of Si(001), at its own r²SCAN lattice in the plane, and 10 Å of amorphous ZrO₂, of about 5.5 g/cm³, with 6 Å of amorphous SiO₂ between them on each side. The channel's two faces have 24 Si–O and 4 Si–H bonds, and 2 Si–Si between their own atoms. The film has just enough oxygen to close every shell. The learned potentials NEP89 and PET-MAD melted the film and cooled it over about 160 ps, with restraints that kept the faces' chosen bonds, the layers and a small dipole, and kept it from crystallising. It was chosen from several such quenches for a clean gap and a weak field in the channel, in r²SCAN, as HfO₂/SiO₂ on Si(001), whose elements were then changed. r²SCAN made and undid 12 defects in it, to let it settle, and relaxed its atoms and its period. A real interface has many local structures, and this is only one model.", "method": "Plane-wave PAW DFT in our DFT code, with waves that fade out about a cutoff of 510 eV and end at 561, the one k-point (¼, ¼, ¼) and 0.01 eV of Gaussian smearing. The meta-GGA r²SCAN and the screened hybrid HSE06 each relaxed all the atoms, at a fixed lattice. The learned potential PET-MAD, which knows no charge, relaxed 78 starts near this site and proposed 32 forms. Rough neutral single points, and then the relaxed states' orbitals, suggested which charges could be stable with the Fermi level between about -1.6 and 2.7 eV on HSE06's scale below. No charge past ±4 was tried, nor past ±2 in a cell that differs from the clean one only by an O atom or an added H. r²SCAN relaxed the likeliest forms, and some that were built by rule, with the charge +1, 0 or −1. In each charge that it held, it also relaxed any new form among the lowest two that another learned potential found from those forms and 32 or more distortions. That search had two rounds, whose starts and forms are counted together, repeats included. The second had more and other distortions, and handed up to twice as many forms to r²SCAN. HSE06 relaxed the lowest of them and further starts, with the charge +1 or −1. Each charge's lowest state was then solved again, in every functional, with a free spin and a search for lower electronic states. A charge counts only if it stays at the defect. Its periodic images are removed by this study's own solution of Komsa and Pasquarello's model, with a Gaussian charge and a fitted dipole between layers of calculated permittivity, lined up at the far atoms. As a check, HSE06 relaxed each state again in a cell of twice the area, without that search. A layer's band edges are calculated apart, in the same functional on a k-mesh, and lined up by the potential at its inner atoms. They are the bulk material's, and lack a thin layer's confinement, though a monolayer's are those of the lone sheet. A crystal's have r²SCAN's shift from spin–orbit coupling, which nothing else has, and a glass's lie in the tails of its bands. No energy has vibrations or temperature.", "known_errors": "Against 10 measured levels of dangling bonds at Si and SiC under SiO₂, HSE06 was 0.58 eV off on average (28% of the gap). That failed our check, as it did no better between like cases than predicting no change. On Si its +1/0 levels were on average 0.31 eV too low (28%), and its 0/−1 levels 0.13 eV too high (12%). On SiC those of a C adatom over a second-layer C, which may not be the measured centre, were 2.01 eV too high (62%). Against 46 measured levels of main-group defects in bulk crystals, placed in the middle of such stacks' channels, HSE06 gave a value for 43, and was 0.13 eV off on average (7% of the gap). That missed our marks, but beat predicting no change between like cases. Against 24 measured levels of transition metals placed likewise, HSE06 was 0.18 eV off on average (13% of the gap). That passed our check. Against 9 measured levels in insulators, which are less surely assigned, HSE06 gave a value for 7, and was 0.54 eV off on average (8% of the insulator's calculated gap), mostly too low. That missed our marks, but beat predicting no change between like cases. Against 36 measured valence offsets at insulators, HSE06 was 0.73 eV off on average (36% of their size), mostly too low. That missed our marks, but beat predicting no change between like cases. HSE06's isotropic hyperfine couplings were a median of 22% from 9 measured ones. That missed our marks, but beat predicting no change between like cases. This stack's HSE06 barrier for holes from Si into amorphous SiO₂, as a mean over its interfaces, is 0.61 eV (14%) under the median of 4 laboratories' measurements. This stack's HSE06 barrier for electrons from the valence edge of Si into amorphous SiO₂, as a mean over its interfaces, is 0.63 eV (15%) under the median of 2 laboratories' measurements. A 4×4 k-mesh moved r²SCAN's formation energies of seven defects by up to 0.03 eV (about 1%) in a stack on Si that is 12 Å wide, and a Si vacancy's by 0.18 eV (about 5%) in one of 11 Å. The search for forms had one round unless the method says two, and it can miss a lower one, above all in a glass. After one round, a harder search put some charge over 0.1 eV lower in r²SCAN in 18 of 70 random defects, by 0.55 eV on average (19% of those formation energies) and up to 1.3. After two, a third round did so in 8 of 50 others, by 0.47 eV on average (23% of those formation energies) and up to 1.0. A state with fewer than two unpaired electrons had our DFT code's light search for lower electronic states, and its standard one lowered none of 180 such states. In 139 defects, VASP's r²SCAN levels on the same structures differed by 0.02 eV on average (0.8% of the first layer's HSE06 gap).", "notes": ["In HSE06 these atoms have left their sites in the clean stack, by up to 1.6 Å: in charge −1, Si135. The energies and levels of such a charge include that rearrangement.", "The defect may have further levels in its own layer's wider gap, since a charge whose orbital lies in the bands of Si can't be kept on it here.", "In charge −1 it lies 2.5 Å into the amorphous SiO₂ from interface 2, the first interface of SiO₂ with ZrO₂."], "conventions": "Edges, levels and orbitals count from each functional's own valence edge of Si, where that layer comes nearest to the defect. A formation energy has the Fermi level there, and exchanges atoms with H₂ molecules. Atoms keep their numbers in the clean stack. The near atoms' places count from the defect's centre, with z across the layers. Each is at its periodic image nearest that, so a bond may cross the cell's edge. An IAO charge is an atom's charge in our DFT code's intrinsic atomic orbitals. A distortion includes any shift of whole layers against each other, which so small a cell can exaggerate.", "band_edges_eV": {"HSE06": {"Si": {"valence": 0.0, "conduction": 1.13}, "amorphous SiO₂": {"valence": -3.52, "conduction": 3.95}, "amorphous ZrO₂": {"valence": -3.09, "conduction": 1.97}}, "HISS": {"Si": {"valence": 0.0, "conduction": 1.41}, "amorphous SiO₂": {"valence": -4.03, "conduction": 4.51}, "amorphous ZrO₂": {"valence": -3.52, "conduction": 2.34}}, "TASK": {"Si": {"valence": 0.0, "conduction": 1.0}, "amorphous SiO₂": {"valence": -3.28, "conduction": 5.22}, "amorphous ZrO₂": {"valence": -2.83, "conduction": 1.84}}, "r²SCAN": {"Si": {"valence": 0.0, "conduction": 0.76}, "amorphous SiO₂": {"valence": -2.93, "conduction": 3.43}, "amorphous ZrO₂": {"valence": -2.63, "conduction": 1.36}}, "G₀W₀ from HSE06, in the bulk crystal, on HSE06's scale, with no like correction to the defect's levels": {"known_error": "G₀W₀'s edges aren't shown to be better than the hybrids'. It has no vertex terms or vibrations, its gap of Si is 1.41 eV, or 26% over the 1.12 measured at room temperature, and a start from r²SCAN made seven crystals' gaps 6 to 15% narrower.", "Si": {"valence": -0.55, "conduction": 0.86}}}, "lowest held charges as the Fermi level rises through the gap of Si": {"HSE06": ["+1", "−1"], "HISS": ["+1", "−1"], "TASK": ["−1"], "r²SCAN": ["+1", "−1"]}, "charge_transition_levels": [{"charges": "+1/−1", "eV": {"HSE06": 0.38, "HISS": 0.61, "TASK": -0.34, "r²SCAN": 0.09}, "against Si": {"in the gap": ["HSE06", "HISS", "r²SCAN"], "under the valence edge": ["TASK"]}, "in_HSE06": {"both_charges_can_be_the_lowest": true, "mass_weighted_distortion_angstrom_root_u": 12.7, "note": "The two charges differ in their bonds, so the distortion and any relaxation energy include that rebonding, which may have a barrier.", "from the edges of Si, eV": {"over_valence": 0.38, "under_conduction": 0.75}, "from the edges of amorphous SiO₂, eV": {"over_valence": 3.9, "under_conduction": 3.57}, "from the edges of amorphous ZrO₂, eV": {"over_valence": 3.47, "under_conduction": 1.6}, "eV in a cell of twice the area": 0.39}}], "charge_states": [{"charge": "+1", "formation_energy_eV": {"HSE06": -0.5, "HISS": -0.68, "r²SCAN": -0.16}, "in_HSE06": {"net_spin_moment_mu_B": 0, "atoms": [{"atom": "H290", "bonds_angstrom": {"O264": 0.961}, "iao_charge": 0.43}], "new_bonds_angstrom": {"O264–H290": 0.96}, "largest_move_of_a_host_atom_angstrom": {"within 5 Å": 0.27, "beyond": 0.07}, "included_correction_for_periodic_images_eV": -0.1, "near_atoms_angstrom": {"H290": [0.0, 0.0, 0.0], "O264": [0.41, 0.07, 0.87], "O163": [-1.57, 1.31, 0.34], "Si135": [1.97, -0.37, 1.07], "Zr216": [-0.54, 1.8, 2.0], "O143": [2.09, -1.81, 0.38], "Si269": [-2.86, 0.49, -0.05], "O249": [-2.75, -0.93, 0.8], "O173": [2.94, 0.68, 0.38], "O221": [-1.33, -2.73, -1.05], "O205": [-0.83, 0.73, -3.05], "O183": [-0.78, -2.72, 1.89], "O256": [1.37, 2.38, 2.02], "O242": [-3.02, 0.27, -1.65], "O284": [-0.58, 0.3, 3.4], "O200": [2.19, -0.27, 2.71], "Si175": [-2.27, 0.01, -3.1]}}, "change of HSE06's formation energy in a cell of twice the area, eV": 0.02, "higher_forms_without_the_electronic_search": {"r²SCAN": [{"eV_higher": 0.18, "net_spin_moment_mu_B": 0, "new_bonds_angstrom": {"O163–H290": 0.99}}, {"eV_higher": 0.22, "net_spin_moment_mu_B": 0, "new_bonds_angstrom": {"O183–H290": 0.99}}, {"eV_higher": 0.54, "net_spin_moment_mu_B": 0, "new_bonds_angstrom": {"O221–H290": 0.97}}, {"eV_higher": 1.08, "net_spin_moment_mu_B": 0, "new_bonds_angstrom": {"O190–Zr230": 2.47, "O249–H290": 1.04}}]}}, {"charge": "−1", "formation_energy_eV": {"HSE06": 0.25, "HISS": 0.53, "r²SCAN": 0.01}, "in_HSE06": {"net_spin_moment_mu_B": 0, "atoms": [{"atom": "H290", "bonds_angstrom": {"Si135": 1.465}, "iao_charge": -0.19}, {"atom": "Si135", "bonds_angstrom": {"H290": 1.465, "O264": 1.599, "O143": 1.625, "O173": 1.626}, "bond_angles_degrees": [106.2, 107.9, 109.0, 109.1, 111.2, 113.4], "iao_charge": 1.54, "iao_charge_in_the_clean_stack": 1.74}, {"atom": "O200", "bonds_angstrom": {"Zr176": 2.035, "Zr208": 2.049, "Zr255": 2.153}, "bond_angles_degrees": [102.4, 105.2, 110.4], "iao_charge": -0.74, "iao_charge_in_the_clean_stack": -0.87}, {"atom": "O173", "bonds_angstrom": {"Si135": 1.626, "Zr140": 1.943}, "bond_angles_degrees": [153.5], "iao_charge": -0.84, "iao_charge_in_the_clean_stack": -0.86}, {"atom": "Zr208", "bonds_angstrom": {"O200": 2.049, "O128": 2.139, "O125": 2.155, "O256": 2.162, "O286": 2.169, "O277": 2.203, "O273": 2.23}, "iao_charge": 1.58, "iao_charge_in_the_clean_stack": 1.58}], "new_bonds_angstrom": {"Si135–H290": 1.47}, "broken_bonds_angstrom": {"Si135–O200": 3.74, "O173–Zr208": 3.94}, "largest_move_of_a_host_atom_angstrom": {"within 5 Å": 1.65, "beyond": 0.47}, "included_correction_for_periodic_images_eV": -0.14, "near_atoms_angstrom": {"O264": [0.79, 0.31, 0.7], "Si135": [1.7, -0.29, -0.47], "O163": [-1.57, 1.29, 0.27], "H290": [1.02, -0.33, -1.77], "Zr216": [-0.26, 1.57, 1.74], "O143": [2.05, -1.83, -0.1], "Si269": [-2.85, 0.45, -0.05], "O249": [-2.75, -0.97, 0.79], "O173": [3.05, 0.6, -0.61], "O221": [-1.36, -2.79, -1.04], "O205": [-0.87, 0.73, -3.11], "O183": [-0.78, -2.68, 1.89], "O284": [-0.54, 0.31, 3.34], "O242": [-3.05, 0.21, -1.66], "O256": [1.52, 2.51, 2.08], "Si175": [-2.29, -0.03, -3.09], "O200": [2.27, -0.06, 3.21], "Zr208": [3.23, 1.75, 3.16], "Zr140": [4.75, 1.28, 0.03], "Zr176": [1.04, -0.16, 4.83], "O286": [4.11, 2.65, 1.39], "O277": [4.7, 0.17, 2.71], "Zr255": [3.79, -1.5, 3.71], "O128": [2.66, 1.36, 5.18], "O273": [2.54, 3.68, 4.04], "O125": [5.11, 2.64, 3.73]}}, "change of HSE06's formation energy in a cell of twice the area, eV": 0.05, "higher_forms_without_the_electronic_search": {"r²SCAN": [{"eV_higher": 0.87, "net_spin_moment_mu_B": 0, "new_bonds_angstrom": {"Zr140–H290": 2.17, "Si269–H290": 1.48}, "broken_bonds_angstrom": {"O252–Si269": 2.82}}, {"eV_higher": 1.55, "net_spin_moment_mu_B": 0, "new_bonds_angstrom": {"Zr216–H290": 2.01, "Zr245–H290": 1.99}}, {"eV_higher": 1.73, "net_spin_moment_mu_B": 0, "new_bonds_angstrom": {"Zr216–H290": 1.86}}, {"eV_higher": 1.78, "net_spin_moment_mu_B": 0, "new_bonds_angstrom": {"Zr216–H290": 1.95, "Zr239–H290": 1.93}, "broken_bonds_angstrom": {"O173–Zr208": 2.84, "Zr239–O273": 2.92}}, {"eV_higher": 2.16, "net_spin_moment_mu_B": 0, "new_bonds_angstrom": {"O190–Zr230": 2.62, "Zr245–O249": 2.31, "Zr260–H290": 2.17, "Si269–H290": 1.54}, "broken_bonds_angstrom": {"Zr239–O286": 2.99}}]}}], "charges_tried_and_not_held": {"r²SCAN": {"0": "the charge or a change of bonds went elsewhere in the stack"}}, "agreement_of_the_functionals": {"formation_energies_of_one_sign": "2 of 2"}, "run_times": ["r²SCAN relaxation in our DFT code, 21 runs (289 to 290 atoms): 106 to 866 s each on 16 vCPUs (AMD EPYC, AMD EPYC 9755, Intel Xeon, Intel Xeon Platinum 8259CL).", "search of the defect's forms with the learned potential PET-MAD, 2 runs (290 atoms): 443 to 468 s each on 16 vCPUs (AMD EPYC, Intel Xeon).", "r²SCAN single point with a search for lower states in our DFT code, 4 runs (289 to 290 atoms): 267 to 408 s each on 16 vCPUs (AMD EPYC).", "r²SCAN rough single points on the proposed forms in our DFT code, 8 runs (290 atoms): 110 to 670 s each on 16 vCPUs (AMD EPYC, AMD EPYC 9755, Intel Xeon, Intel Xeon 6975P-C).", "relaxations with a learned potential, and not DFT, 4 runs (290 atoms): 8 to 18 s each on one shared H100.", "HSE06 relaxation in our DFT code, 3 runs (289 to 290 atoms): 416 to 528 s each on 32 vCPUs (AMD EPYC).", "HSE06 single point with a search for lower states in our DFT code, 3 runs (289 to 290 atoms): 1,065 to 1,458 s each on 32 vCPUs (AMD EPYC).", "HISS single point with a search for lower states in our DFT code, 3 runs (289 to 290 atoms): 1,199 to 1,344 s each on 32 vCPUs (AMD EPYC).", "TASK single point with a search for lower states in our DFT code, 3 runs (289 to 290 atoms): 371 to 932 s each on 16 vCPUs (AMD EPYC, Intel Xeon).", "HSE06 relaxation in our DFT code, 3 runs (578 to 579 atoms): 58 to 71 s each on one H100."]}